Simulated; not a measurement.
{"formula": "Sm(OH)2Cl", "space_group": "Pnma", "property": "Seebeck coefficient against doping and temperature", "of": {"carriers": "electrons"}, "method": {"name": "Boltzmann equation at a constant relaxation time, on HSE06's bands without spin–orbit coupling", "program": "Our DFT code and BoltzTraP2 26.3.1", "known_error": "In our only tests with gaps over 1 eV in r²SCAN, on three oxides and TiCoSb, whose gaps reach 2.2 eV, it fell short of all 14 measured coefficients, typically by a third. Those tests were with spin–orbit coupling. Our tests had bands that were fitted to HSE06's levels at fewer k-points. Our checks add no k-points between the lines that a note describes, so a value can occasionally be off by several times what they show, above all where many bands cross near an edge, as in a supercell."}, "notes": ["Each mass is that of one parabolic band with as many electrons and the same conductivity or Seebeck coefficient.", "The values without an axis are for grains of all orientations side by side.", "While one sign of carrier conducts, the coefficient depends on how the relaxation time changes with energy, and not on its length. The second set of values has scattering in proportion to the density of states, which in doped crystals missed measurements by more, nearly always falling short, and sometimes had the wrong sign.", "The highest power factor is sought among the dopings of 10¹⁷ to 10²¹ per cm³ that give the coefficient the carriers' own sign, and leave the Fermi level within 0.5 eV of the gap.", "Doping only moves the Fermi level in the static crystal's bands, which is crude at 10²¹ per cm³. Phonon drag and polarons are left out, and whether the crystal can be so doped or so heated isn't calculated.", "The remaining notes are on the crystal's structure and ground state.", "Sm is calculated as trivalent, with its 4f electrons held in the core, so their moment and levels are left out. Its PAW file is pslibrary's, regenerated with an added f projector that was set by agreement with VASP.", "Sm's empty 4f level may really lie below the conduction band, and narrow the gap.", "The gap in r²SCAN is usually too narrow, unless a real 4f level lies inside it."], "caution": "Some of these results are doubtful; see the notes after them.", "structure": {"cell": {"a": 12.663, "b": 3.752, "c": 6.263}, "sites": [["Sm", "4c", 0.0609, 0.25, 0.2483], ["O", "4c", 0.0444, 0.25, 0.6332], ["O", "4c", 0.4184, 0.25, 0.5003], ["H", "4c", 0.1136, 0.25, 0.6988], ["H", "4c", 0.3475, 0.25, 0.4432], ["Cl", "4c", 0.2809, 0.25, 0.9092]], "relaxed_in": "r²SCAN", "starting_structure": "a measured one from the Crystallography Open Database"}, "values": {"net_doping_per_cm3": [1e+18, 1e+19, 1e+20, 1e+21], "seebeck_coefficient_microvolt_per_K": {"300 K": [-485, -290, -119, -33], "600 K": [-580, -382, -195, -65], "900 K": [-638, -440, -249, -96]}, "seebeck_coefficient_with_scattering_by_density_of_states_microvolt_per_K": {"300 K": [-434, -241, -77, -1], "600 K": [-521, -324, -138, -7], "900 K": [-572, -374, -182, -25]}, "seebeck_coefficient_by_axis_microvolt_per_K": {"a": {"300 K": [-486, -292, null, null], "600 K": [-582, -385, -198, null], "900 K": [-636, -439, -246, null]}, "b": {"300 K": [-483, -288, -116, -33], "600 K": [-576, -379, -192, -73], "900 K": [-639, -442, -251, -114]}, "c": {"300 K": [-486, -290, -120, -35], "600 K": [-581, -384, -197, -65], "900 K": [-639, -441, -249, -92]}}, "conductivity_over_relaxation_time_1e18_per_ohm_m_s": {"300 K": [0.029, 0.28, 2.7, 18], "600 K": [0.026, 0.26, 2.4, 17], "900 K": [0.022, 0.22, 2.1, 16]}, "conductivity_over_relaxation_time_by_axis_1e18_per_ohm_m_s": {"a": {"300 K": [0.03, 0.3, 2.8, null], "600 K": [0.027, 0.27, 2.6, null], "900 K": [0.024, 0.24, 2.3, null]}, "b": {"300 K": [0.032, 0.32, 3.0, 19], "600 K": [0.028, 0.28, 2.7, 18], "900 K": [0.025, 0.24, 2.3, 18]}, "c": {"300 K": [0.024, 0.23, 2.2, 16], "600 K": [0.021, 0.21, 2.0, 15], "900 K": [0.019, 0.19, 1.8, 13]}}, "fermi_level_above_the_conduction_band_bottom_eV": {"300 K": [-0.08, -0.02, 0.07, 0.3], "600 K": [-0.22, -0.1, 0.04, 0.29], "900 K": [-0.39, -0.21, -0.01, 0.26]}, "conductivity_mass_in_electron_masses": {"300 K": [0.99, 0.99, 1.1, 1.5], "600 K": [1.1, 1.1, 1.2, 1.6], "900 K": [1.3, 1.3, 1.3, 1.8]}, "seebeck_mass_in_electron_masses": {"300 K": [0.94, 0.94, 0.96, 1.1], "600 K": [0.97, 0.98, 0.99, 1.1], "900 K": [1.0, 1.0, 1.0, 1.1]}, "highest_power_factor_over_relaxation_time_1e10_W_per_m_K2_s": {"300 K": 3.8, "600 K": 10, "900 K": 17}, "doping_at_that_power_factor_per_cm3": {"300 K": 7e+19, "600 K": 2e+20, "900 K": 4e+20}, "seebeck_coefficient_at_that_power_factor_microvolt_per_K": {"300 K": -138, "600 K": -142, "900 K": -150}, "gap_of_these_bands_eV": 6.18}, "ground_state": {"method": "r²SCAN", "program": "our DFT code", "energy_above_hull_meV_per_atom": 0, "magnetic_order_without_4f_moments": "none"}, "notes_on_the_results": {"notes": ["HSE06's levels were calculated at every k-point. A rough fit to them, from r²SCAN's bands, served only to choose the first of those k-points.", "The bands have a gap of 6.18 eV, against a gap of 5.23 eV in r²SCAN. The 4f electrons of Sm are held in the core. That leaves out their moments, which would scatter the carriers, and their levels, which may lie in the gap and trap them.", "These bands leave out spin–orbit coupling, which our DFT code can't give with the PAW files that we made to hold 4f in the core. It would change the coefficient wherever it splits or moves a band's edge. In VASP's r²SCAN, the bands have a gap of 5.20 eV with it, and a gap of 5.23 eV without.", "The sums count the calculated bands' states within 1.2 eV of the band edges, with BoltzTraP2's limit on the Fermi function's argument (fd._FD_XMAX) set to 60. For the second set, our script finds the mean squared velocity at each energy in bins of 0.005 meV, on up to eight randomly shifted k-meshes.", "BoltzTraP2 interpolated the bands from 203 k-points that symmetry leaves distinct, and misses further points near the edges by about 2 meV. The crystal's lattice planes lie up to 12.7 Å apart, so each k-point near a band edge was put on a line of 12 across the zone, at right angles to those planes. As a check, the sums were repeated with lines of half as many, and with a Fourier series that is smoother from one line to the next, each time with other random shifts. That changes the given tables of Seebeck coefficients and conductivities by 5% or less, with a coefficient's size taken as at least 86 μV/K and at most 500. Any that it changes by over 5%, or doesn't give, is null, as is an axis's coefficient wherever its conductivity is. So is any mass or power factor that rests on one, or itself changes by over 10%, or whose best doping isn't settled."]}, "run_times": {"this_property": ["Our DFT code, r²SCAN single point with band energies, 2 runs (24 atoms, 30 k-points): 7 s (bands at 36 k-points) and 13 s (bands at 70 k-points) on 16 vCPUs (Intel Xeon).", "Our DFT code, r²SCAN single point with band energies, 3 runs (24 atoms, 30 k-points): from 17 s (bands at 5 k-points) to 21 s (bands at 12 k-points) on 4 vCPUs (Intel Xeon), summing to 58 s.", "Gaussian-process model of a hybrid's correction to the bands, 4 runs: 1 to 3 s each on 4 vCPUs, summing to 9 s.", "Our DFT code, HSE06 single point with band energies, 5 runs (24 atoms, 30 k-points, light settings): from 4.0 min (bands at 16 k-points) to 78 min (bands at 120 k-points) on 16 vCPUs (Intel Xeon), summing to 2.0 h.", "BoltzTraP2, band interpolation and Boltzmann transport, 3 runs (24 atoms, 16 bands): from 29 s (203 irreducible k-points) to 33 s (125 irreducible k-points) on 4 vCPUs (AMD EPYC), summing to 92 s.", "Together these used 33 vCPU-hours."]}}